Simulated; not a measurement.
{"formula": "Na2SiO3", "space_group": "Cmc2_1", "property": "Pockels effect", "method": {"name": "r²SCAN perturbation theory for χ⁽²⁾, the Raman tensors, the Born charges and the vibrations at Γ, in a clamped cell at 0 K and at low optical frequency", "program": "The DFT code for χ⁽²⁾, the Raman tensors and the refractive indices for the vibrations, the Born charges and the clamped permittivity for the crystal's structure, with our own scripts for combining those by Veithen, Gonze and Ghosez's formula", "known_error": "In our tests on ten bulk crystals with gaps over 1.5 eV in r²SCAN, a main entry was typically 16% from the measured one and 0.6 to 1.3 times it, but three or four times off against films of AlN and GaN, and other entries were rougher."}, "notes": ["r is in Voigt's notation, with x, y and z along a, b and c. Symmetry gives the entries that aren't listed, and all change sign in the inverted crystal.", "Each largest value is over all polarisations of the light and directions of the field. The field's sense, which isn't given, is the one that makes r positive, and its parts' signs follow that.", "A field E changes the refractive index n by −n³rE/2.", "The remaining notes are on the crystal's structure and ground state.", "The gap in r²SCAN is typically 20 to 30% too narrow, by our tests."], "structure": {"cell": {"a": 10.514, "b": 6.064, "c": 4.795}, "sites": [["Na", "8b", 0.1654, 0.1616, 0], ["Si", "4a", 0, 0.3418, 0.4611], ["O", "4a", 0, 0.4138, 0.1223], ["O", "8b", 0.1299, 0.2116, 0.5179]], "relaxed_in": "r²SCAN", "starting_structure": "a measured one from the Crystallography Open Database"}, "values": {"largest_r_pm_per_V": 0.36, "largest_n3r_pm_per_V": 1.32, "largest_n3r_over_the_permittivity_along_the_field_pm_per_V": 0.21, "of_the_largest_r": {"light_polarised": "along c", "field": "along c", "electrons_part_pm_per_V": -0.12, "ions_part_pm_per_V": 0.48, "clamped_permittivity_along_the_field": 6.27, "vibrations_that_give_most": [{"frequency_cm-1": 582, "part_pm_per_V": 0.35, "kinetic_energy": "56% on O and 44% on Si"}, {"frequency_cm-1": 393, "part_pm_per_V": -0.31, "kinetic_energy": "84% on O and 15% on Si"}, {"frequency_cm-1": 498, "part_pm_per_V": 0.25, "kinetic_energy": "62% on O and 38% on Si"}]}, "r_pm_per_V": {"r33": -0.36, "r23": 0.19, "r42": 0.16, "r51": 0.02, "r13": 0.01}, "electrons_parts_pm_per_V": {"r33": 0.12, "r23": -0.03, "r42": -0.03, "r51": -0.05, "r13": -0.06}, "ions_parts_pm_per_V": {"r33": -0.48, "r23": 0.23, "r42": 0.19, "r51": 0.07, "r13": 0.06}, "refractive_indices_for_light_polarised": {"along a": 1.523, "along b": 1.53, "along c": 1.537}}, "measured": ["Measured: refractive index 1.52 (orthorhombic, single listed value).", "Measured: refractive index 1.52 (298 K, solid).", "Measured: refractive index 1.52 (at 589 nm)."], "ground_state": {"method": "r²SCAN", "program": "dft", "energy_above_hull_meV_per_atom": 0, "magnetic_order": "none"}, "notes_on_the_results": {"notes": ["The electrons' response keeps r²SCAN's own gap, which is about 4.6 eV on its k-mesh, though a mesh can miss the band edges. The cell is clamped, as above its acoustic resonances, so the part that a piezoelectric strain adds is left out.", "The product n³r is largest for about the same light and field as r.", "The ratio of n³r to the clamped permittivity along the field is largest for about the same light and field as r.", "The structure was relaxed with older ones. The vibrations and the Born charges have the older ones too."]}, "run_times": {"this_property": ["r²SCAN DFPT Γ-point phonons, permittivity and Born charges with their ground state (12 atoms, 72 k-points, further k-points of its own for the field's response): 60 s on 4 vCPUs (AMD EPYC).", "r²SCAN DFPT Raman tensors and χ⁽²⁾ with their ground state (12 atoms, 36 k-points, further k-points of its own for the field's response): 34 s on 16 vCPUs (Intel Xeon).", "Together these used 13 vCPU-minutes."]}}